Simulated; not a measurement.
{"subject": "A step of wet etching: the Si–O bond of Si(OSiH₃)F₂–OSiH₃, attacked in water by H₃PO₄, with no further water molecules", "context": "The cluster is a free molecule that stands for one site of SiO₂, with no lattice to hold it. The etchant is met in hot phosphoric acid. Clusters and etchants are crossed systematically, so this needn't be a workable etch, and one step's rate isn't a film's etch rate.", "cluster_smiles": "F[Si:1](F)(O[SiH3])[O:2][SiH3]", "etchant_smiles": "[OH:3]P(O)(O)=O", "numbered_atoms": "1 is the centre, 2 leaves it, and 3 or an atom like it attacks. Protons on N, O, S and halogens are free to move, so the names are of the starting forms.", "total_charge": 0, "method": {"search": "A learned potential (OrbMol-v2), with a correction for the solvent that we fitted to DFT, searched at random for the complexes, intermediates and saddles, with protons passing directly or by way of the other molecules. It kept only paths on which the named etchant breaks the named bond, though a water may bind the centre too, and which leave the cluster's other bonds whole. So an attack by another of the molecules, on another bond or on a capping group may be faster. Most of that search ran on a quicker network that we taught to copy the potential, which then refined the lowest. All structures are closed shells, so no path by way of radicals, or of the solid's own electrons and holes, was searched.", "structures_and_vibrations": "B3LYP-D4 in PySCF, in a C-PCM continuum of water with SMD's radii (but at least 2 Å for metals), then converged the lowest candidates, followed each saddle downhill to both its ends by relaxations in short steps, and gave the vibrations, by differences of its forces. Its basis is def2-SVP on H to F, and def2-TZVP on heavier atoms without the main groups' f functions, with diffuse functions on N, chalcogens and halogens. Every structure, vibration and energy here is from DFT or beyond. ", "energies": "Final energies are single points by PySCF, in the def2-TZVPD basis with density fitting, in SMD's continuum of water at 25 °C, with SMD18's radii for Br and I and at least 2 Å for each metal. Elements past Kr have def2's scalar-relativistic core potentials, and there is no other relativity, no spin–orbit coupling and no counterpoise correction. The second continuum is C-PCM, with 1.2 times the van der Waals radii (1.32 Å for H, and at least 2.4 Å for metals) and no surface tensions. The values in a vacuum are on the same structures. There most ions with two or more negative charges don't bind their last electrons, which only the basis holds in. CCSD(T) is a composite estimate of its basis limit in a vacuum, with ωB97M-V's solvation energy added: Hartree–Fock in quadruple zeta, MP2's correlation extrapolated from triple and quadruple zeta (both by PySCF), and Psi4's DLPNO-CCSD(T) less its local MP2 in triple zeta, with its normal cut-offs, but for a tight one on pairs and looser ones on triples. The bases are jun-cc-pV(n+d)Z for H, B to F and Al to Cl, cc-pwCVnZ for the d block, and aug-cc-pwCVnZ less its highest diffuse shell for the heavier p block, with core potentials from Cu on. The d block's outer cores and the heavier p block's d shells are correlated, and other cores are frozen. On 14 small reactions of ours, the local approximation was 0.014 eV (0.6% of their mean size) from canonical CCSD(T) on average, and at most 0.04 eV (3%), and bound every complex a little too weakly.", "charges_and_bond_orders": "Charges, Wiberg's bond orders (both in intrinsic atomic orbitals) and frontier levels are ωB97M-V's in SMD. Atoms are numbered by their lines in that point's own structure, and angles are in degrees.", "free_energies": "A free energy adds to each method's energy the zero-point and thermal terms of a rigid rotor and harmonic oscillator, with Grimme's free-rotor entropy for soft modes, at 1 mol/L. Each state is the lowest arrangement that was found for it, with no symmetry number or entropy of conformers, so values are for one bond. Changes of conformer and of hydrogen bonds, the moves of protons away from an intermediate's centre or within the reactants' and products' complexes, and a metal's uptake of water are all taken to be fast.", "barriers_and_rates": "The barrier is the largest rise in free energy along the path, from the separate reactants, their complex, or any intermediate that is reached before that rise's top. B3LYP-D4, with estimated thermal terms, judges which minima off the path are so reached. But where such a minimum seemed deep enough to raise the barrier, and its way in lay within about 30 kJ/mol of that top, ωB97M-V at 25 °C settles it for all methods. Every method's barrier is along the path that is lowest by ωB97M-V, which needn't be its own lowest. Rates are Eyring's, with no tunnelling or recrossing. The continuum is that of pure water at 25 °C at every temperature, which is a rough stand-in for a hot or concentrated bath, and its own entropy is counted in the energy. Bringing molecules together costs a gas's entropy here, so a barrier from the separate reactants probably grows too fast with temperature, by roughly 15 kJ/mol in 100 K, and these rates give no reliable activation energy."}, "known_errors": "These calculations missed their check against measurements, in every method. On 31 measured rates of molecules in water, ωB97M-V's barriers are 13 kJ/mol (17%) off on average, which is over a hundredfold in rate. It orders 49 of 53 clearly different pairs of molecules' rates rightly, but its differences are about as far off as the measured ones are large. Against 19 etch rates of Si, Ge and their compounds, each taken as one site's barrier, it's 27 kJ/mol (30%) off, and orders only 16 of 21 clear pairs rightly, so it doesn't predict selectivities. Its 22 activation energies are 30 kJ/mol (51%) too low on average. No molecule tested an oxidation, fluoride's attack on Si, or any bond of Si or Ge but Si–O, and nothing tested HfO₂, ZrO₂, a low-k film or any III–V compound but AlN. For Si–O bonds, ωB97M-V's barriers are 13 kJ/mol (19%) too high on average for four methylsiloxanes with H₃O⁺ and OH⁻, but 30 (30%) too low against six etch rates of silica. In our own tests, three new searches in place of the one, with an earlier and less thorough way of following them up, moved 102 barriers by 4 kJ/mol (6%) on average, 13 of them by over 10, and by at most 26. Converging and vibrating the structures again in a triple-zeta basis on every atom moved 21 smaller cases' barriers by 1.2 kJ/mol (1.4%) on average, and by at most 4. The forces leave out the grid's response. Adding it, on a finer grid, moved 34 structures' free energies by 0.3 kJ/mol on average (0.4% of a typical barrier), and by at most 3.", "separate_reactants": {"about": "The zero of every level is the cluster alone at 1 mol/L, and the etchant together with its waters at 1 mol/L, each in the continuum.", "cluster": {"centre": "Si2", "centre's_charge": 2.09, "centre's_neighbours": [{"atoms": "Si2–O6", "group": "O(Si), which leaves", "length_ang": 1.59, "bond_order": 0.78, "charge": -1.02, "hydrogen_bonds_accepted": 0}, {"atoms": "Si2–F1", "group": "F", "length_ang": 1.597, "bond_order": 0.64, "charge": -0.58, "hydrogen_bonds_accepted": 0, "angle_from_the_leaving_atom": 109}, {"atoms": "Si2–F3", "group": "F", "length_ang": 1.596, "bond_order": 0.64, "charge": -0.58, "hydrogen_bonds_accepted": 0, "angle_from_the_leaving_atom": 109}, {"atoms": "Si2–O4", "group": "O(Si)", "length_ang": 1.589, "bond_order": 0.78, "charge": -1.02, "hydrogen_bonds_accepted": 0, "angle_from_the_leaving_atom": 115}], "highest_filled_eV": -11.351, "lowest_empty_eV": 0.655, "imaginary_modes_counted_as_real_per_cm": ["36i"]}, "etchant_with_its_waters": {"molecules": "H₃PO₄", "highest_filled_eV": -11.412}}, "mechanism": "associative: the centre takes a new group, and the bond breaks afterwards", "lowest_path_found": [{"point": "the reactants' complex", "molecules": "Si₃H₆O₂F₂ + H₃PO₄", "free_energy_at_25_C_kJ_per_mol": {"ωB97M-V": 24.1, "PBE0-D3(BJ)": 27.9, "r²SCAN-D4": 24.7, "LC-ωPBE-D3(BJ)": 26.3, "CCSD(T)": 29.8, "ωB97M-V in C-PCM": 26.3}, "energy_without_thermal_terms_by_ωB97M-V_kJ_per_mol": -37.9, "centre": "Si2", "centre's_charge": 2.06, "centre's_neighbours": [{"atoms": "Si2–O6", "group": "O(Si), which leaves", "length_ang": 1.592, "bond_order": 0.78, "charge": -1.01, "hydrogen_bonds_accepted": 0}, {"atoms": "Si2–F1", "group": "F", "length_ang": 1.606, "bond_order": 0.62, "charge": -0.57, "hydrogen_bonds_accepted": 1, "angle_from_the_leaving_atom": 111}, {"atoms": "Si2–F3", "group": "F", "length_ang": 1.601, "bond_order": 0.64, "charge": -0.58, "hydrogen_bonds_accepted": 0, "angle_from_the_leaving_atom": 107}, {"atoms": "Si2–O4", "group": "O(Si)", "length_ang": 1.592, "bond_order": 0.78, "charge": -1.01, "hydrogen_bonds_accepted": 0, "angle_from_the_leaving_atom": 118}]}, {"point": "saddle 1", "what": "Between the two ends of its descents, Si2–O12 forms.", "unstable_mode_per_cm": "114i", "that_mode_mostly_changes": ["Si2–O12"], "free_energy_at_25_C_kJ_per_mol": {"ωB97M-V": 42.1, "PBE0-D3(BJ)": 46.2, "r²SCAN-D4": 42.9, "LC-ωPBE-D3(BJ)": 44.6, "CCSD(T)": 50.8, "ωB97M-V in C-PCM": 42.8}, "energy_without_thermal_terms_by_ωB97M-V_kJ_per_mol": -22.3, "centre": "Si2", "centre's_charge": 2.01, "centre's_neighbours": [{"atoms": "Si2–O6", "group": "O(Si), which leaves", "length_ang": 1.64, "bond_order": 0.7, "charge": -1.01, "hydrogen_bonds_accepted": 1}, {"atoms": "Si2–F1", "group": "F", "length_ang": 1.641, "bond_order": 0.57, "charge": -0.6, "hydrogen_bonds_accepted": 0, "angle_from_the_leaving_atom": 98}, {"atoms": "Si2–F3", "group": "F", "length_ang": 1.603, "bond_order": 0.64, "charge": -0.57, "hydrogen_bonds_accepted": 0, "angle_from_the_leaving_atom": 116}, {"atoms": "Si2–O4", "group": "O(Si)", "length_ang": 1.608, "bond_order": 0.76, "charge": -1.01, "hydrogen_bonds_accepted": 0, "angle_from_the_leaving_atom": 120}, {"atoms": "Si2–O12", "group": "O(P)", "length_ang": 2.236, "bond_order": 0.23, "charge": -0.98, "hydrogen_bonds_accepted": 0, "angle_from_the_leaving_atom": 85}]}, {"point": "intermediate 1", "what": "an adduct", "molecules": "Si₃H₉PO₆F₂", "free_energy_at_25_C_kJ_per_mol": {"ωB97M-V": 34.8, "PBE0-D3(BJ)": 36.9, "r²SCAN-D4": 33.7, "LC-ωPBE-D3(BJ)": 34.1, "CCSD(T)": 44.0, "ωB97M-V in C-PCM": 36.3}, "energy_without_thermal_terms_by_ωB97M-V_kJ_per_mol": -27.4, "centre": "Si2", "centre's_charge": 1.98, "centre's_neighbours": [{"atoms": "Si2–O6", "group": "O(Si), which leaves", "length_ang": 1.666, "bond_order": 0.67, "charge": -1.0, "hydrogen_bonds_accepted": 1}, {"atoms": "Si2–F1", "group": "F", "length_ang": 1.677, "bond_order": 0.53, "charge": -0.62, "hydrogen_bonds_accepted": 0, "angle_from_the_leaving_atom": 93}, {"atoms": "Si2–F3", "group": "F", "length_ang": 1.622, "bond_order": 0.61, "charge": -0.59, "hydrogen_bonds_accepted": 0, "angle_from_the_leaving_atom": 118}, {"atoms": "Si2–O4", "group": "O(Si)", "length_ang": 1.631, "bond_order": 0.72, "charge": -1.02, "hydrogen_bonds_accepted": 0, "angle_from_the_leaving_atom": 121}, {"atoms": "Si2–O12", "group": "O(P)", "length_ang": 1.913, "bond_order": 0.39, "charge": -0.95, "hydrogen_bonds_accepted": 0, "angle_from_the_leaving_atom": 88}], "imaginary_modes_counted_as_real_per_cm": ["12i"]}, {"point": "saddle 2", "what": "Between the two ends of its descents, Si2–O6 breaks and H19 moves from O8 to O6.", "unstable_mode_per_cm": "631i", "that_mode_mostly_changes": ["O6–H19", "O8–H19"], "free_energy_at_25_C_kJ_per_mol": {"ωB97M-V": 62.8, "PBE0-D3(BJ)": 59.0, "r²SCAN-D4": 55.0, "LC-ωPBE-D3(BJ)": 57.1, "CCSD(T)": 73.7, "ωB97M-V in C-PCM": 63.2}, "energy_without_thermal_terms_by_ωB97M-V_kJ_per_mol": 5.9, "centre": "Si2", "centre's_charge": 1.99, "centre's_neighbours": [{"atoms": "Si2–O6", "group": "O(Si), which leaves", "length_ang": 1.834, "bond_order": 0.46, "charge": -0.94, "hydrogen_bonds_accepted": 1}, {"atoms": "Si2–F1", "group": "F", "length_ang": 1.664, "bond_order": 0.55, "charge": -0.63, "hydrogen_bonds_accepted": 0, "angle_from_the_leaving_atom": 173}, {"atoms": "Si2–F3", "group": "F", "length_ang": 1.635, "bond_order": 0.6, "charge": -0.58, "hydrogen_bonds_accepted": 0, "angle_from_the_leaving_atom": 87}, {"atoms": "Si2–O4", "group": "O(Si)", "length_ang": 1.634, "bond_order": 0.72, "charge": -1.02, "hydrogen_bonds_accepted": 0, "angle_from_the_leaving_atom": 92}, {"atoms": "Si2–O10", "group": "O(P)", "length_ang": 1.716, "bond_order": 0.58, "charge": -0.95, "hydrogen_bonds_accepted": 0, "angle_from_the_leaving_atom": 88}], "other_changing_bonds": [{"atoms": "O6–H19", "length_ang": 1.264, "bond_order": 0.35}, {"atoms": "O8–H19", "length_ang": 1.159, "bond_order": 0.46}]}, {"point": "the products' complex", "molecules": "Si₂H₅PO₅F₂ + SiH₄O", "free_energy_at_25_C_kJ_per_mol": {"ωB97M-V": 40.5, "PBE0-D3(BJ)": 37.4, "r²SCAN-D4": 37.6, "LC-ωPBE-D3(BJ)": 38.7, "CCSD(T)": 43.2, "ωB97M-V in C-PCM": 44.2}, "energy_without_thermal_terms_by_ωB97M-V_kJ_per_mol": -17.8, "centre": "Si2", "centre's_charge": 2.09, "centre's_neighbours": [{"atoms": "Si2–O6", "group": "OH(Si), which leaves", "length_ang": 3.516, "bond_order": 0, "charge": -0.85, "hydrogen_bonds_accepted": 1}, {"atoms": "Si2–F1", "group": "F", "length_ang": 1.588, "bond_order": 0.65, "charge": -0.56, "hydrogen_bonds_accepted": 0}, {"atoms": "Si2–F3", "group": "F", "length_ang": 1.588, "bond_order": 0.66, "charge": -0.57, "hydrogen_bonds_accepted": 0}, {"atoms": "Si2–O4", "group": "O(Si)", "length_ang": 1.578, "bond_order": 0.8, "charge": -1.01, "hydrogen_bonds_accepted": 0}, {"atoms": "Si2–O12", "group": "O(P)", "length_ang": 1.622, "bond_order": 0.7, "charge": -0.97, "hydrogen_bonds_accepted": 0}]}], "barrier": {"at_25_C_kJ_per_mol": {"ωB97M-V": 62.8, "PBE0-D3(BJ)": 59.0, "r²SCAN-D4": 55.0, "LC-ωPBE-D3(BJ)": 57.1, "CCSD(T)": 73.7, "ωB97M-V in C-PCM": 63.2}, "range_over_the_methods_kJ_per_mol": 18.7, "that_range_as_percent_of_ωB97M-V's_barrier": 30, "by_ωB97M-V_it_runs": "from the separate reactants to saddle 2", "its_parts_by_ωB97M-V_kJ_per_mol": {"energy_in_a_vacuum": 1.0, "the_continuum": 4.9, "zero_point_energy": -1.2, "thermal_enthalpy": -3.1, "minus_T_times_entropy": 61.2}, "the_same_rise_by_the_structures'_B3LYP-D4_kJ_per_mol": 66.1}, "rates": [{"celsius": 25, "barrier_by_ωB97M-V_kJ_per_mol": 62.8, "log10_of_the_rate_per_second_with_1_mol_per_L_of_etchant": {"ωB97M-V": 1.8, "PBE0-D3(BJ)": 2.5, "r²SCAN-D4": 3.2, "LC-ωPBE-D3(BJ)": 2.8, "CCSD(T)": -0.1, "ωB97M-V in C-PCM": 1.7}, "log10_of_the_dilute_rate_constant_from_the_separate_reactants_by_ωB97M-V_L_per_mol_s": 1.8}, {"celsius": 80, "barrier_by_ωB97M-V_kJ_per_mol": 73.8, "log10_of_the_rate_per_second_with_1_mol_per_L_of_etchant": {"ωB97M-V": 2.0, "PBE0-D3(BJ)": 2.5, "r²SCAN-D4": 3.1, "LC-ωPBE-D3(BJ)": 2.8, "CCSD(T)": 0.3, "ωB97M-V in C-PCM": 1.9}}, {"celsius": 160, "barrier_by_ωB97M-V_kJ_per_mol": 89.5, "log10_of_the_rate_per_second_with_1_mol_per_L_of_etchant": {"ωB97M-V": 2.2, "PBE0-D3(BJ)": 2.6, "r²SCAN-D4": 3.1, "LC-ωPBE-D3(BJ)": 2.8, "CCSD(T)": 0.8, "ωB97M-V in C-PCM": 2.1}}], "another_path": {"mechanism": "associative: the centre takes a new group, and the bond breaks afterwards", "points": ["the reactants' complex", "saddle 1", "intermediate 1", {"point": "saddle 3", "what": "Between the two ends of its descents, H20 moves from O10 to O6.", "unstable_mode_per_cm": "547i", "that_mode_mostly_changes": ["O6–H20", "O10–H20"], "free_energy_at_25_C_kJ_per_mol": {"ωB97M-V": 62.5, "PBE0-D3(BJ)": 59.2, "r²SCAN-D4": 54.5, "LC-ωPBE-D3(BJ)": 58.0, "CCSD(T)": 72.4, "ωB97M-V in C-PCM": 61.2}, "energy_without_thermal_terms_by_ωB97M-V_kJ_per_mol": 5.4, "centre": "Si2", "centre's_charge": 1.98, "centre's_neighbours": [{"atoms": "Si2–O6", "group": "O(Si), which leaves", "length_ang": 1.801, "bond_order": 0.49, "charge": -0.94, "hydrogen_bonds_accepted": 1}, {"atoms": "Si2–F1", "group": "F", "length_ang": 1.627, "bond_order": 0.61, "charge": -0.59, "hydrogen_bonds_accepted": 0, "angle_from_the_leaving_atom": 90}, {"atoms": "Si2–F3", "group": "F", "length_ang": 1.679, "bond_order": 0.54, "charge": -0.62, "hydrogen_bonds_accepted": 0, "angle_from_the_leaving_atom": 177}, {"atoms": "Si2–O4", "group": "O(Si)", "length_ang": 1.643, "bond_order": 0.7, "charge": -1.01, "hydrogen_bonds_accepted": 0, "angle_from_the_leaving_atom": 89}, {"atoms": "Si2–O12", "group": "O(P)", "length_ang": 1.717, "bond_order": 0.58, "charge": -0.95, "hydrogen_bonds_accepted": 0, "angle_from_the_leaving_atom": 89}], "other_changing_bonds": [{"atoms": "O6–H20", "length_ang": 1.28, "bond_order": 0.34}, {"atoms": "O10–H20", "length_ang": 1.146, "bond_order": 0.48}]}, {"point": "intermediate 2", "what": "an adduct", "molecules": "Si₃H₉PO₆F₂", "free_energy_at_25_C_kJ_per_mol": {"ωB97M-V": 54.1, "PBE0-D3(BJ)": 54.4, "r²SCAN-D4": 52.3, "LC-ωPBE-D3(BJ)": 51.9, "CCSD(T)": 61.8, "ωB97M-V in C-PCM": 53.0}, "energy_without_thermal_terms_by_ωB97M-V_kJ_per_mol": -5.3, "centre": "Si2", "centre's_charge": 2.0, "centre's_neighbours": [{"atoms": "Si2–O6", "group": "OH(Si), which leaves", "length_ang": 1.925, "bond_order": 0.38, "charge": -0.83, "hydrogen_bonds_accepted": 0}, {"atoms": "Si2–F1", "group": "F", "length_ang": 1.615, "bond_order": 0.62, "charge": -0.58, "hydrogen_bonds_accepted": 0, "angle_from_the_leaving_atom": 87}, {"atoms": "Si2–F3", "group": "F", "length_ang": 1.659, "bond_order": 0.56, "charge": -0.61, "hydrogen_bonds_accepted": 0, "angle_from_the_leaving_atom": 180}, {"atoms": "Si2–O4", "group": "O(Si)", "length_ang": 1.631, "bond_order": 0.71, "charge": -1.01, "hydrogen_bonds_accepted": 0, "angle_from_the_leaving_atom": 84}, {"atoms": "Si2–O12", "group": "O(P)", "length_ang": 1.673, "bond_order": 0.64, "charge": -0.96, "hydrogen_bonds_accepted": 0, "angle_from_the_leaving_atom": 88}]}, {"point": "saddle 4", "what": "Between the two ends of its descents, Si2–O6 breaks.", "unstable_mode_per_cm": "147i", "that_mode_mostly_changes": ["Si2–O6"], "free_energy_at_25_C_kJ_per_mol": {"ωB97M-V": 63.7, "PBE0-D3(BJ)": 65.6, "r²SCAN-D4": 63.2, "LC-ωPBE-D3(BJ)": 64.7, "CCSD(T)": 71.1, "ωB97M-V in C-PCM": 62.9}, "energy_without_thermal_terms_by_ωB97M-V_kJ_per_mol": 0.8, "centre": "Si2", "centre's_charge": 2.04, "centre's_neighbours": [{"atoms": "Si2–O6", "group": "OH(Si), which leaves", "length_ang": 2.318, "bond_order": 0.19, "charge": -0.87, "hydrogen_bonds_accepted": 0}, {"atoms": "Si2–F1", "group": "F", "length_ang": 1.595, "bond_order": 0.65, "charge": -0.57, "hydrogen_bonds_accepted": 0, "angle_from_the_leaving_atom": 79}, {"atoms": "Si2–F3", "group": "F", "length_ang": 1.624, "bond_order": 0.6, "charge": -0.59, "hydrogen_bonds_accepted": 0, "angle_from_the_leaving_atom": 178}, {"atoms": "Si2–O4", "group": "O(Si)", "length_ang": 1.603, "bond_order": 0.75, "charge": -1.01, "hydrogen_bonds_accepted": 0, "angle_from_the_leaving_atom": 80}, {"atoms": "Si2–O12", "group": "O(P)", "length_ang": 1.638, "bond_order": 0.68, "charge": -0.96, "hydrogen_bonds_accepted": 0, "angle_from_the_leaving_atom": 83}]}, "the products' complex"], "barrier_at_25_C_kJ_per_mol": {"ωB97M-V": 63.7, "PBE0-D3(BJ)": 65.6, "r²SCAN-D4": 63.2, "LC-ωPBE-D3(BJ)": 64.7, "CCSD(T)": 72.4, "ωB97M-V in C-PCM": 62.9}}, "net_reaction": {"about": "That bond's reaction with the neutral reagent, between separate molecules in the continuum with no explicit water, each at 1 mol/L but for water, which is pure. Against eight measured equilibria, ωB97M-V's net reactions are 28 kJ/mol (109%) too favourable for the four in which HF replaces a borate's OH, and 6 (47%) off on average for the rest.", "smiles": "F[Si](F)(O[SiH3])O[SiH3] + O=P(O)(O)O >> O=P(O)(O)O[Si](F)(F)O[SiH3] + O[SiH3]", "free_energy_at_25_C_kJ_per_mol": {"ωB97M-V": 22.4, "PBE0-D3(BJ)": 22.9, "r²SCAN-D4": 22.5, "LC-ωPBE-D3(BJ)": 22.6, "CCSD(T)": 23.3, "ωB97M-V in C-PCM": 24.5}, "energy_without_thermal_terms_by_ωB97M-V_kJ_per_mol": 15.6}, "starts_in_the_search": 11983, "series": ["Si–OSiH₃, with F or OSiH₃ on the centre, in which what changes is the number of OSiH₃ groups on the centre", "Si(OSiH₃)–OSiH₃, with OH or F on the centre, in which what changes is the number of F groups on the centre", "Si(OSiH₃)F₂–OSiH₃ with each etchant"], "structures_ang": {"the separate cluster": ["F 0.261 2.665 0.626", "Si -0.542 1.388 0.104", "F -1.991 1.951 -0.260", "O 0.155 0.840 -1.214", "Si 0.895 -0.224 -2.245", "O -0.681 0.331 1.283", "Si -0.407 -1.057 2.145", "H 0.279 -0.064 -3.579", "H 0.693 -1.600 -1.737", "H 2.336 0.105 -2.293", "H 0.588 -1.880 1.422", "H 0.105 -0.674 3.479", "H -1.691 -1.781 2.269"], "the reactants' complex": ["F -1.228 -0.993 1.645", "Si -0.374 -1.936 0.665", "F -0.678 -3.400 1.236", "O 1.188 -1.690 0.857", "Si 2.545 -0.757 0.649", "O -0.954 -1.897 -0.817", "Si -1.185 -1.108 -2.259", "O -0.403 1.777 2.017", "P -0.470 1.893 0.444", "O -2.004 2.137 0.167", "O 0.172 3.306 0.165", "O 0.128 0.767 -0.296", "H 2.460 0.466 1.474", "H 3.672 -1.592 1.123", "H 2.737 -0.436 -0.780", "H -1.821 -2.100 -3.156", "H -2.096 0.042 -2.076", "H 0.111 -0.686 -2.829", "H -0.656 0.900 2.361", "H -2.290 1.979 -0.751", "H 1.146 3.326 0.162"], "saddle 1": ["F 1.134 -2.883 0.551", "Si 0.572 -1.349 0.705", "F -0.138 -1.571 2.125", "O 1.974 -0.562 0.665", "Si 2.647 0.952 0.722", "O -0.415 -1.335 -0.605", "Si -0.831 -2.560 -1.680", "O -0.815 3.108 0.318", "P -1.200 1.589 0.387", "O -2.556 1.597 1.172", "O -1.435 1.136 -1.098", "O -0.232 0.703 1.083", "H 4.093 0.757 0.471", "H 2.076 1.819 -0.333", "H 2.451 1.560 2.056", "H -1.457 -3.676 -0.939", "H 0.373 -3.019 -2.405", "H -1.797 -1.939 -2.611", "H -0.022 3.328 -0.206", "H -3.275 2.153 0.818", "H -1.145 0.194 -1.195"], "intermediate 1": ["F -0.196 2.814 0.711", "Si 0.017 1.150 0.742", "F 1.119 1.266 1.927", "O -1.540 0.848 1.120", "Si -2.542 -0.434 1.409", "O 0.553 1.110 -0.836", "Si 0.653 2.346 -1.967", "O 2.256 -2.455 0.749", "P 0.995 -1.839 0.067", "O 1.364 -1.327 -1.359", "O 0.119 -3.124 -0.030", "O 0.342 -0.732 0.845", "H -2.152 -1.130 2.658", "H -2.514 -1.390 0.276", "H -3.907 0.121 1.555", "H 1.138 1.687 -3.200", "H 1.621 3.373 -1.527", "H -0.681 2.940 -2.197", "H 3.018 -1.859 0.870", "H 1.118 -0.357 -1.422", "H -0.781 -3.008 -0.390"], "saddle 2": ["F -1.697 2.344 -0.736", "Si -0.761 1.210 0.043", "F -1.497 1.579 1.455", "O 0.655 1.918 -0.363", "Si 2.271 1.562 -0.336", "O 0.083 -0.135 0.961", "Si 0.345 -0.269 2.614", "O 0.020 -1.983 -0.565", "P -1.029 -1.404 -1.495", "O -1.378 0.026 -1.033", "O -2.342 -2.238 -1.599", "O -0.454 -1.407 -2.939", "H 2.968 2.686 -1.000", "H 2.755 1.429 1.058", "H 2.527 0.303 -1.074", "H 1.373 -1.322 2.773", "H -0.900 -0.668 3.305", "H 0.837 1.023 3.136", "H 0.175 -1.182 0.259", "H -1.057 -1.168 -3.668", "H -2.893 -2.305 -0.796"], "the products' complex": ["F -1.088 0.662 2.164", "Si -1.791 0.352 0.774", "F -3.348 0.506 1.049", "O -1.314 1.362 -0.340", "Si -0.695 1.955 -1.764", "O 1.691 -0.074 0.544", "Si 2.222 0.522 2.018", "O -0.756 -1.374 -1.861", "P -0.806 -2.238 -0.534", "O 0.649 -2.393 0.010", "O -1.504 -3.526 -0.630", "O -1.533 -1.211 0.427", "H -0.722 3.429 -1.656", "H -1.545 1.500 -2.883", "H 0.694 1.474 -1.918", "H 1.668 -0.407 3.022", "H 1.721 1.900 2.220", "H 3.704 0.520 2.057", "H -0.343 -1.806 -2.630", "H 1.125 -1.523 0.207", "H 1.970 0.369 -0.275"], "saddle 3": ["F -0.634 -1.650 1.685", "Si 0.110 -0.942 0.423", "F 1.250 -2.173 0.364", "O -0.412 -1.230 -1.108", "Si -0.118 -2.295 -2.340", "O -1.042 0.439 0.520", "Si -2.433 0.624 -0.397", "O 2.564 2.346 0.437", "P 1.590 1.561 1.362", "O 0.223 2.209 1.528", "O 2.431 1.548 2.670", "O 1.389 0.129 0.828", "H 1.282 -2.171 -2.806", "H -0.380 -3.685 -1.899", "H -1.045 -1.936 -3.437", "H -2.117 1.029 -1.784", "H -3.216 -0.630 -0.380", "H -3.193 1.708 0.268", "H 2.266 2.509 -0.478", "H -0.530 1.464 1.089", "H 2.015 1.145 3.455"], "intermediate 2": ["F -0.517 -1.493 1.830", "Si 0.198 -0.945 0.489", "F 1.316 -2.170 0.458", "O -0.443 -1.286 -0.972", "Si -0.268 -2.402 -2.189", "O -1.095 0.481 0.511", "Si -2.375 0.681 -0.598", "O 2.537 2.412 0.378", "P 1.609 1.622 1.365", "O 0.310 2.261 1.702", "O 2.619 1.459 2.554", "O 1.388 0.204 0.741", "H 1.101 -2.326 -2.748", "H -0.533 -3.763 -1.669", "H -1.264 -2.047 -3.223", "H -3.190 -0.546 -0.581", "H -3.131 1.832 -0.060", "H -1.853 0.991 -1.942", "H 2.121 2.700 -0.455", "H -0.786 1.283 1.047", "H 2.257 1.052 3.363"], "saddle 4": ["F 0.146 1.528 2.007", "Si 0.502 0.196 1.203", "F 1.290 -0.589 2.386", "O 1.623 0.269 0.060", "Si 3.182 -0.162 -0.326", "O -0.646 1.389 -0.420", "Si -0.001 1.716 -1.930", "O -2.922 0.130 0.161", "P -2.282 -1.052 0.772", "O -2.387 -2.402 -0.027", "O -2.934 -1.395 2.154", "O -0.744 -0.850 1.019", "H 3.427 0.325 -1.699", "H 3.307 -1.636 -0.263", "H 4.114 0.476 0.630", "H -1.037 2.431 -2.713", "H 1.181 2.578 -1.732", "H 0.375 0.469 -2.634", "H -1.605 1.154 -0.353", "H -2.002 -2.402 -0.923", "H -2.586 -2.173 2.629"]}, "run_times": ["search by a learned potential (OrbMol-v2) plus a model of solvation, 3 runs (13 to 21 atoms): 125 to 1,117 s each on 16 vCPUs (AMD EPYC, Intel Xeon).", "convergence of saddles, with the descents to their ends, by B3LYP-D4 in C-PCM water, in PySCF, 4 runs (21 atoms): 605 to 725 s each on 8 vCPUs (AMD EPYC).", "relaxation of the lowest candidates by B3LYP-D4 in C-PCM water, in PySCF, 6 runs (15 to 21 atoms): 31 to 587 s each on 8 vCPUs (AMD EPYC, Intel Xeon).", "vibrations by B3LYP-D4 in C-PCM water, in PySCF, 10 runs (13 to 21 atoms): 110 to 828 s each on 16 vCPUs (AMD EPYC, Intel Xeon).", "relaxation of the lowest candidates by B3LYP-D4 in C-PCM water, in PySCF, 3 runs (6 to 13 atoms): 17 to 272 s each on 4 vCPUs (AMD EPYC).", "search by a learned potential (OrbMol-v2) plus a model of solvation, 2 runs (6 to 8 atoms): 18 to 161 s each on 4 vCPUs (AMD EPYC).", "vibrations by B3LYP-D4 in C-PCM water, in PySCF, 2 runs (6 to 8 atoms): 21 to 79 s each on 4 vCPUs (AMD EPYC).", "def2-TZVPD single points in PySCF, in four functionals in SMD water, and in ωB97M-V also in C-PCM and a vacuum, 12 runs (6 to 21 atoms): 39 to 925 s each on 4 vCPUs (AMD EPYC, Intel Xeon)."]}